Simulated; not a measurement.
{"material": "amorphous SiO₂/largely crystalline HfO₂ with an oxide layer of 50% Ba and 50% Po", "family": "dipole layers between amorphous silica and largely crystalline hafnia", "design": {"dopant": "Ba", "codopant": "Po", "share": 50}, "added_cations_1e14_per_cm2": {"Ba": 3.63, "Po": 3.63}, "method": "Learned potentials made this structure. NEP89 quenched the two films, and PET-MAD relaxed them, and then, with every mass set to 25 u, melted the middle of the stack at 5000 K, held it at 3200 K for 4.5 ps, cooled it to 1400 K in 9 ps and then to 100 K, and relaxed it. r²SCAN at 500 eV (PAW, Γ point, dipole correction) then relaxed it for up to 12 steps, towards 0.12 eV/Å. Atoms tagged 0 stayed where the potentials put them, and those tagged 2 moved as one body. The undoped stacks' and crystalline oxides' values were calculated beforehand in the DFT code, with the same PAW files. A threshold shift is the vacuum step of a blank, which is the same stack with a layer of HfO₂, less this stack's.", "check_against_measurements": "This method missed its check: for six elements, differences between mean shifts were 0.32 V off, where 0.25 was allowed and predicting no change gives 0.44. That supports a large change's direction, and not its size. The other quantities are unchecked. No measured shift was compared for Ba. No measured shift was compared for Po.", "limits": "There is no silicon channel, gate metal or fixed charge, and the layer was put at the interface by hand. The potentials have no explicit long-range electrostatics. PET-MAD's energies favour large dipoles more than r²SCAN's do, so it probably exaggerates differences between layers. The slab's free faces can set its gap. The melt's height is fixed by an assumed volume for each oxide, which the added thickness mostly repeats.", "note": "This is one small glass. Its step scatters from glass to glass by 0.6 to 1.2 V, depending on the layer, so only the mean of many is a prediction. A state's shares are as the DFT code divides it among the atoms, and another division would give other shares.", "zero_of_the_shifts": "The blank only adds HfO₂ to HfO₂, which should shift nothing, yet its vacuum step lies 0.26 ± 0.05 V from that of the stack with no layer, for an unknown cause. So the zero of these shifts is unsure by about that much, and those from the blank were mostly more negative than the measured ones.", "threshold_shift_of_all_cells_V": {"mean": -1.152, "standard_error": 0.073, "cells": 127, "mean_from_the_stack_with_no_layer": -0.888}, "r2SCAN": {"vacuum_step_hafnia_less_silica_eV": 0.669, "slab_gap_eV": 3.036, "highest_filled_state_shares": {"O": 0.96, "Si": 0.0, "Hf": 0.04, "Po": 0.0, "Ba": 0.0}, "lowest_empty_state_shares": {"O": 0.51, "Si": 0.05, "Hf": 0.01, "Po": 0.43, "Ba": 0.01}, "threshold_shift_V": -2.065, "largest_force_left_eV_per_angstrom": 0.116, "dopants": {"Ba": {"effective_coordination_number": 7.15, "oxygen_bond_angstrom": 2.771, "share_of_its_oxygens_on_Si": 0.5, "share_of_its_oxygens_on_Hf": 0.58}, "Po": {"effective_coordination_number": 3.59, "oxygen_bond_angstrom": 2.074, "share_of_its_oxygens_on_Si": 0.33, "share_of_its_oxygens_on_Hf": 0.53}}, "Si_O_Si_bridges": 42, "oxygens_on_one_Si": 12, "O_O_bonds": 0}, "structure_from_the_learned_potentials": {"cell_angstrom": [10.5, 10.5, 30.0], "elements": "O O Si O Si O O O O O Si Si O O O O O O O Si O O Si O O O O O Si O O O O Si O Si O Si O O Si O O O Si O O O Si O Si Si Si Si Si O O O O O O O O O Si Si Si Si O Si O Si O O O Hf O O O O O O O Hf Hf O O O O O Hf Hf O O O O O O Hf Hf O O Hf O Hf O O Hf Hf O Hf Hf O O Hf O Hf O O Hf O O O O O O Hf O Hf O O Hf O O O Hf O Hf Hf O O Hf Hf O O O O O O Po O Po Ba Ba O O Po O Ba O O Ba O Po", "tags": "11101100100001111100010011001010101110101001101101000000001100000111111121221212111222211121221111211111122112211222122221212222112211121122211211111111111111111111", "positions_angstrom": [[0.143, 1.994, 13.137], [10.227, 4.628, 9.692], [1.969, 0.575, 9.703], [2.556, 7.418, 8.912], [10.245, 1.266, 11.753], [7.022, 2.116, 13.7], [2.048, 0.667, 8.085], [3.734, 3.728, 6.151], [1.647, 9.508, 10.078], [0.396, 8.59, 7.867], [4.088, 7.032, 8.562], [5.14, 9.681, 7.032], [4.251, 5.845, 7.474], [9.88, 10.224, 12.124], [2.509, 0.676, 12.85], [7.27, 4.501, 12.908], [0.283, 7.283, 10.22], [0.961, 5.348, 11.892], [7.866, 5.01, 7.762], [4.957, 4.532, 6.836], [5.914, 10.472, 8.234], [8.214, 0.011, 9.538], [1.022, 4.642, 8.725], [4.654, 8.32, 7.772], [6.612, 1.602, 10.892], [6.363, 8.825, 10.35], [7.579, 8.41, 8.063], [7.849, 2.363, 8.502], [7.25, 3.596, 14.283], [9.134, 9.117, 5.99], [9.905, 7.791, 13.514], [1.551, 3.405, 7.813], [7.123, 4.379, 10.158], [1.189, 8.236, 9.215], [6.793, 10.291, 12.916], [10.331, 5.812, 10.807], [4.528, 8.268, 12.236], [7.139, 3.821, 8.582], [2.695, 3.194, 11.833], [9.204, 5.132, 5.619], [2.507, 4.774, 11.428], [6.347, 9.361, 5.957], [3.873, 10.435, 6.359], [2.28, 4.871, 9.774], [9.283, 9.731, 17.76], [7.524, 7.031, 5.876], [3.49, 5.69, 12.225], [0.819, 1.366, 10.5], [2.306, 0.413, 6.501], [3.357, 1.043, 10.399], [7.704, 5.474, 6.214], [7.001, 9.549, 9.057], [0.225, 5.644, 6.007], [2.143, 3.384, 6.271], [7.676, 8.526, 6.438], [5.615, 3.677, 8.053], [6.231, 4.824, 5.807], [2.024, 1.841, 5.768], [4.865, 6.746, 9.904], [9.042, 2.092, 11.015], [0.423, 7.21, 5.551], [0.58, 5.734, 7.601], [1.295, 9.807, 5.836], [1.266, 4.502, 5.442], [0.193, 8.676, 6.276], [5.441, 7.676, 11.114], [7.392, 5.266, 11.49], [7.945, 1.559, 9.964], [8.893, 5.908, 11.476], [6.346, 1.271, 12.478], [4.792, 1.708, 12.593], [3.347, 1.708, 11.898], [9.211, 6.925, 22.723], [9.251, 2.34, 19.092], [7.461, 9.678, 24.496], [5.714, 8.389, 24.117], [4.067, 3.213, 19.925], [2.216, 4.405, 22.533], [3.61, 0.796, 15.995], [3.965, 1.995, 24.555], [0.03, 5.737, 15.321], [4.753, 7.852, 17.017], [7.524, 5.52, 20.944], [9.218, 3.147, 24.121], [0.463, 0.561, 23.022], [5.719, 4.397, 22.536], [0.467, 1.995, 24.55], [7.726, 6.352, 16.314], [1.078, 8.296, 19.783], [7.21, 0.318, 20.741], [9.212, 8.39, 24.115], [10.14, 7.063, 19.325], [3.959, 9.68, 24.491], [7.463, 7.238, 24.543], [3.957, 0.278, 21.028], [4.075, 5.614, 20.855], [1.778, 9.424, 14.824], [0.356, 6.682, 17.554], [7.463, 5.806, 23.017], [9.2, 7.309, 15.427], [3.714, 8.659, 19.601], [6.124, 7.925, 19.727], [5.567, 9.671, 20.401], [1.885, 3.34, 18.287], [2.233, 9.762, 20.469], [3.96, 7.24, 24.543], [3.963, 4.435, 24.489], [2.347, 4.504, 20.163], [7.399, 1.502, 19.089], [0.459, 9.681, 24.487], [3.962, 5.808, 23.017], [5.861, 4.472, 20.476], [0.285, 5.711, 20.747], [7.467, 1.993, 24.558], [3.964, 0.561, 23.029], [0.465, 4.436, 24.484], [4.635, 7.039, 18.77], [5.717, 9.648, 22.538], [2.214, 6.928, 22.719], [5.718, 3.144, 24.123], [2.216, 1.676, 22.735], [2.533, 0.721, 18.828], [5.713, 6.922, 22.726], [5.416, 0.54, 18.726], [2.211, 9.651, 22.533], [9.216, 4.4, 22.533], [2.216, 3.147, 24.119], [5.716, 1.672, 22.742], [1.546, 5.139, 16.878], [5.859, 5.331, 18.555], [9.214, 1.676, 22.737], [7.465, 0.559, 23.03], [2.68, 5.803, 18.638], [6.568, 2.832, 17.833], [0.688, 0.558, 20.816], [2.212, 8.392, 24.112], [8.699, 3.615, 15.072], [0.668, 1.742, 19.195], [0.462, 5.81, 23.011], [7.468, 4.434, 24.491], [9.207, 9.651, 22.536], [9.16, 4.058, 20.421], [7.31, 4.708, 17.33], [0.464, 7.24, 24.539], [0.098, 0.149, 17.996], [1.18, 3.42, 15.544], [7.959, 0.161, 17.636], [0.643, 3.294, 20.527], [9.563, 8.994, 16.335], [1.909, 0.895, 14.848], [7.277, 3.042, 20.508], [8.341, 8.77, 12.568], [1.979, 8.192, 12.628], [6.1, 9.889, 15.963], [7.544, 8.187, 14.38], [8.864, 5.043, 18.662], [4.006, 2.006, 18.153], [6.514, 6.603, 11.76], [2.16, 8.626, 17.173], [2.825, 5.994, 15.83], [6.275, 4.19, 15.399], [4.944, 6.294, 14.448], [8.976, 8.589, 18.864], [10.469, 4.058, 14.076]]}, "structure_after_r2SCAN": {"cell_angstrom": [10.5, 10.5, 30.0], "elements": "O O Si O Si O O O O O Si Si O O O O O O O Si O O Si O O O O O Si O O O O Si O Si O Si O O Si O O O Si O O O Si O Si Si Si Si Si O O O O O O O O O Si Si Si Si O Si O Si O O O Hf O O O O O O O Hf Hf O O O O O Hf Hf O O O O O O Hf Hf O O Hf O Hf O O Hf Hf O Hf Hf O O Hf O Hf O O Hf O O O O O O Hf O Hf O O Hf O O O Hf O Hf Hf O O Hf Hf O O O O O O Po O Po Ba Ba O O Po O Ba O O Ba O Po", "tags": "11101100100001111100010011001010101110101001101101000000001100000111111121221212111222211121221111211111122112211222122221212222112211121122211211111111111111111111", "positions_angstrom": [[0.17, 2.168, 13.008], [10.236, 4.614, 9.694], [1.979, 0.569, 9.695], [2.556, 7.418, 8.912], [10.278, 1.356, 11.685], [6.983, 2.11, 13.692], [2.048, 0.667, 8.085], [3.734, 3.728, 6.151], [1.627, 9.514, 10.077], [0.396, 8.59, 7.867], [4.088, 7.032, 8.562], [5.14, 9.681, 7.032], [4.251, 5.845, 7.474], [9.909, 10.34, 12.095], [2.446, 0.739, 12.756], [7.298, 4.459, 12.854], [0.285, 7.271, 10.205], [0.986, 5.314, 11.889], [7.866, 5.01, 7.762], [4.957, 4.532, 6.836], [5.914, 10.472, 8.234], [8.194, 0.016, 9.574], [1.022, 4.642, 8.725], [4.654, 8.32, 7.772], [6.588, 1.738, 10.822], [6.367, 8.803, 10.322], [7.579, 8.41, 8.063], [7.849, 2.363, 8.502], [7.169, 3.607, 14.256], [9.134, 9.117, 5.99], [9.971, 7.836, 13.267], [1.551, 3.405, 7.813], [7.123, 4.404, 10.133], [1.189, 8.236, 9.215], [6.878, 10.358, 12.672], [10.36, 5.805, 10.803], [4.6, 8.305, 12.233], [7.139, 3.821, 8.582], [2.744, 3.214, 11.745], [9.204, 5.132, 5.619], [2.552, 4.786, 11.392], [6.347, 9.361, 5.957], [3.873, 10.435, 6.359], [2.277, 4.908, 9.747], [9.435, 10.315, 17.164], [7.524, 7.031, 5.876], [3.546, 5.732, 12.12], [0.823, 1.419, 10.411], [2.306, 0.413, 6.501], [3.381, 1.038, 10.346], [7.704, 5.474, 6.214], [7.001, 9.549, 9.057], [0.225, 5.644, 6.007], [2.143, 3.384, 6.271], [7.676, 8.526, 6.438], [5.615, 3.677, 8.053], [6.231, 4.824, 5.807], [2.024, 1.841, 5.768], [4.879, 6.742, 9.889], [9.045, 2.149, 10.96], [0.423, 7.21, 5.551], [0.58, 5.734, 7.601], [1.295, 9.807, 5.836], [1.266, 4.502, 5.442], [0.193, 8.676, 6.276], [5.458, 7.662, 11.1], [7.412, 5.264, 11.467], [7.94, 1.582, 9.951], [8.92, 5.881, 11.469], [6.341, 1.326, 12.392], [4.788, 1.714, 12.542], [3.348, 1.713, 11.843], [9.413, 7.408, 22.183], [9.432, 2.859, 18.514], [7.664, 10.16, 23.957], [5.916, 8.872, 23.577], [4.18, 3.616, 19.432], [2.418, 4.888, 21.994], [3.642, 0.898, 15.632], [4.168, 2.478, 24.016], [-0.107, 5.853, 15.091], [4.92, 8.08, 16.621], [7.707, 5.943, 20.378], [9.42, 3.629, 23.582], [0.665, 1.044, 22.483], [5.922, 4.88, 21.997], [0.669, 2.478, 24.01], [7.742, 6.596, 15.865], [1.28, 8.77, 19.251], [7.435, 0.717, 20.27], [9.414, 8.872, 23.576], [10.286, 7.623, 18.848], [4.161, 10.162, 23.951], [7.665, 7.72, 24.004], [4.155, 0.801, 20.474], [4.316, 6.064, 20.242], [1.542, 9.589, 14.667], [0.34, 7.299, 16.967], [7.665, 6.289, 22.477], [9.315, 7.615, 15.205], [3.947, 9.057, 19.248], [6.437, 8.458, 19.145], [5.753, 10.121, 19.921], [2.019, 3.816, 17.776], [2.438, 10.259, 19.971], [4.163, 7.722, 24.003], [4.165, 4.917, 23.949], [2.488, 4.985, 19.649], [7.628, 1.949, 18.75], [0.661, 10.163, 23.948], [4.164, 6.291, 22.477], [6.112, 4.739, 19.921], [0.5, 6.189, 20.202], [7.67, 2.476, 24.018], [4.166, 1.044, 22.489], [0.667, 4.919, 23.945], [4.925, 7.427, 18.478], [5.919, 10.13, 21.999], [2.416, 7.41, 22.179], [5.92, 3.626, 23.584], [2.418, 2.158, 22.195], [2.699, 1.162, 18.336], [5.915, 7.404, 22.187], [5.639, 0.948, 18.226], [2.413, 10.134, 21.993], [9.418, 4.883, 21.994], [2.418, 3.63, 23.579], [5.919, 2.155, 22.202], [1.554, 5.564, 16.438], [6.137, 5.817, 18.117], [9.416, 2.159, 22.198], [7.667, 1.041, 22.49], [2.682, 6.292, 18.112], [6.502, 3.413, 17.943], [0.844, 1.007, 20.236], [2.414, 8.874, 23.573], [8.582, 3.69, 15.121], [0.843, 2.215, 18.638], [0.665, 6.293, 22.472], [7.67, 4.916, 23.952], [9.41, 10.134, 21.997], [9.396, 4.526, 19.948], [7.564, 5.014, 16.966], [0.666, 7.723, 23.999], [0.309, 0.69, 17.231], [1.232, 3.71, 15.176], [8.146, 0.803, 17.161], [0.844, 3.72, 20.03], [9.31, 9.514, 15.766], [1.831, 1.024, 14.742], [7.643, 3.422, 20.246], [8.44, 8.86, 12.33], [2.08, 8.067, 12.751], [6.326, 10.124, 15.656], [7.6, 8.318, 14.069], [9.125, 5.505, 18.154], [4.23, 2.409, 17.734], [6.553, 6.604, 11.721], [2.49, 8.911, 16.86], [2.697, 6.455, 15.249], [6.151, 4.245, 15.293], [5.162, 6.555, 14.415], [9.237, 9.221, 18.345], [10.29, 4.165, 13.92]]}, "run_times": ["melt and quench of 2 cells with the learned potential PET-MAD, 64 runs (164 atoms): 2,503 to 6,316 s each on 4 vCPUs (AMD EPYC, Intel Xeon).", "r²SCAN relaxation, 127 runs (164 atoms): 469 to 2,619 s each on 16 vCPUs (AMD EPYC, Intel Xeon).", "HSE06 single point, 4 runs (164 atoms): 750 to 1,124 s each on 16 vCPUs (AMD EPYC, Intel Xeon)."]}